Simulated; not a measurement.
{"subject": "A step of wet etching: the Ge–N bond of Ge(OH)₃–NHGeH₃, attacked in water by OH⁻, with 3 further water molecules", "context": "The cluster is a free molecule that stands for one site of germanium oxynitride, with no lattice to hold it. The etchant is met in TMAH, KOH and ammonia baths. Clusters and etchants are crossed systematically, so this needn't be a workable etch, and one step's rate isn't a film's etch rate.", "cluster_smiles": "[OH][Ge:1]([OH])([OH])[NH:2][GeH3]", "etchant_smiles": "[OH-:3]", "numbered_atoms": "1 is the centre, 2 leaves it, and 3 or an atom like it attacks. Protons on N, O, S and halogens are free to move, so the names are of the starting forms.", "total_charge": -1, "method": {"search": "A learned potential (OrbMol-v2), with a correction for the solvent that we fitted to DFT, searched at random for the complexes, intermediates and saddles, with protons passing directly or by way of the other molecules. It kept only paths on which the named etchant breaks the named bond, though a water may bind the centre too, and which leave the cluster's other bonds whole. So an attack by another of the molecules, on another bond or on a capping group may be faster. Most of that search ran on a quicker network that we taught to copy the potential, which then refined the lowest. All structures are closed shells, so no path by way of radicals, or of the solid's own electrons and holes, was searched.", "structures_and_vibrations": "B3LYP-D4 in PySCF, in a C-PCM continuum of water with SMD's radii (but at least 2 Å for metals), then converged the lowest candidates, followed each saddle downhill to both its ends by relaxations in short steps, and gave the vibrations, by differences of its forces. Its basis is def2-SVP on H to F, and def2-TZVP on heavier atoms without the main groups' f functions, with diffuse functions on N, chalcogens and halogens. Every structure, vibration and energy here is from DFT or beyond. ", "energies": "Final energies are single points by PySCF, in the def2-TZVPD basis with density fitting, in SMD's continuum of water at 25 °C, with SMD18's radii for Br and I and at least 2 Å for each metal. Elements past Kr have def2's scalar-relativistic core potentials, and there is no other relativity, no spin–orbit coupling and no counterpoise correction. The second continuum is C-PCM, with 1.2 times the van der Waals radii (1.32 Å for H, and at least 2.4 Å for metals) and no surface tensions. The values in a vacuum are on the same structures. There most ions with two or more negative charges don't bind their last electrons, which only the basis holds in. CCSD(T) is a composite estimate of its basis limit in a vacuum, with ωB97M-V's solvation energy added: Hartree–Fock in quadruple zeta, MP2's correlation extrapolated from triple and quadruple zeta (both by PySCF), and Psi4's DLPNO-CCSD(T) less its local MP2 in triple zeta, with its normal cut-offs, but for a tight one on pairs and looser ones on triples. The bases are jun-cc-pV(n+d)Z for H, B to F and Al to Cl, cc-pwCVnZ for the d block, and aug-cc-pwCVnZ less its highest diffuse shell for the heavier p block, with core potentials from Cu on. The d block's outer cores and the heavier p block's d shells are correlated, and other cores are frozen. On 14 small reactions of ours, the local approximation was 0.014 eV (0.6% of their mean size) from canonical CCSD(T) on average, and at most 0.04 eV (3%), and bound every complex a little too weakly.", "charges_and_bond_orders": "Charges, Wiberg's bond orders (both in intrinsic atomic orbitals) and frontier levels are ωB97M-V's in SMD. Atoms are numbered by their lines in that point's own structure, and angles are in degrees.", "free_energies": "A free energy adds to each method's energy the zero-point and thermal terms of a rigid rotor and harmonic oscillator, with Grimme's free-rotor entropy for soft modes, at 1 mol/L. Each state is the lowest arrangement that was found for it, with no symmetry number or entropy of conformers, so values are for one bond. Changes of conformer and of hydrogen bonds, the moves of protons away from an intermediate's centre or within the reactants' and products' complexes, and a metal's uptake of water are all taken to be fast.", "barriers_and_rates": "The barrier is the largest rise in free energy along the path, from the separate reactants, their complex, or any intermediate that is reached before that rise's top. B3LYP-D4, with estimated thermal terms, judges which minima off the path are so reached. But where such a minimum seemed deep enough to raise the barrier, and its way in lay within about 30 kJ/mol of that top, ωB97M-V at 25 °C settles it for all methods. Every method's barrier is along the path that is lowest by ωB97M-V, which needn't be its own lowest. Rates are Eyring's, with no tunnelling or recrossing. The continuum is that of pure water at 25 °C at every temperature, which is a rough stand-in for a hot or concentrated bath, and its own entropy is counted in the energy. Bringing molecules together costs a gas's entropy here, so a barrier from the separate reactants probably grows too fast with temperature, by roughly 15 kJ/mol in 100 K, and these rates give no reliable activation energy."}, "known_errors": "These calculations missed their check against measurements, in every method. On 31 measured rates of molecules in water, ωB97M-V's barriers are 13 kJ/mol (17%) off on average, which is over a hundredfold in rate. It orders 49 of 53 clearly different pairs of molecules' rates rightly, but its differences are about as far off as the measured ones are large. Against 19 etch rates of Si, Ge and their compounds, each taken as one site's barrier, it's 27 kJ/mol (30%) off, and orders only 16 of 21 clear pairs rightly, so it doesn't predict selectivities. Its 22 activation energies are 30 kJ/mol (51%) too low on average. No molecule tested an oxidation, fluoride's attack on Si, or any bond of Si or Ge but Si–O, and nothing tested HfO₂, ZrO₂, a low-k film or any III–V compound but AlN. Water's own path also runs in such a bath, so a barrier above water's doesn't mean that this etchant slows the step. In our own tests, three new searches in place of the one, with an earlier and less thorough way of following them up, moved 102 barriers by 4 kJ/mol (6%) on average, 13 of them by over 10, and by at most 26. Converging and vibrating the structures again in a triple-zeta basis on every atom moved 21 smaller cases' barriers by 1.2 kJ/mol (1.4%) on average, and by at most 4. The forces leave out the grid's response. Adding it, on a finer grid, moved 34 structures' free energies by 0.3 kJ/mol on average (0.4% of a typical barrier), and by at most 3.", "separate_reactants": {"about": "The zero of every level is the cluster alone at 1 mol/L, and the etchant together with its waters at 1 mol/L, each in the continuum.", "cluster": {"centre": "Ge2", "centre's_charge": 1.73, "centre's_neighbours": [{"atoms": "Ge2–N5", "group": "NH(Ge), which leaves", "length_ang": 1.799, "bond_order": 0.89, "charge": -1.09, "hydrogen_bonds_accepted": 0}, {"atoms": "Ge2–O1", "group": "OH", "length_ang": 1.791, "bond_order": 0.75, "charge": -0.88, "hydrogen_bonds_accepted": 0, "angle_from_the_leaving_atom": 118}, {"atoms": "Ge2–O3", "group": "OH", "length_ang": 1.788, "bond_order": 0.75, "charge": -0.88, "hydrogen_bonds_accepted": 0, "angle_from_the_leaving_atom": 105}, {"atoms": "Ge2–O4", "group": "OH", "length_ang": 1.788, "bond_order": 0.75, "charge": -0.88, "hydrogen_bonds_accepted": 0, "angle_from_the_leaving_atom": 115}], "highest_filled_eV": -9.652, "lowest_empty_eV": 0.614}, "etchant_with_its_waters": {"molecules": "OH⁻ + 3 H₂O", "highest_filled_eV": -9.85}}, "mechanism": "associative: the centre takes a new group, and the bond breaks afterwards", "lowest_path_found": [{"point": "the reactants' complex", "molecules": "Ge₂H₆NO₃⁻ + 4 H₂O", "free_energy_at_25_C_kJ_per_mol": {"ωB97M-V": 3.9, "PBE0-D3(BJ)": 0.8, "r²SCAN-D4": -5.7, "LC-ωPBE-D3(BJ)": 10.6, "ωB97M-V in C-PCM": 0.9}, "energy_without_thermal_terms_by_ωB97M-V_kJ_per_mol": -80.4, "centre": "Ge2", "centre's_charge": 1.65, "centre's_neighbours": [{"atoms": "Ge2–N5", "group": "NH(Ge), which leaves", "length_ang": 1.847, "bond_order": 0.77, "charge": -1.07, "hydrogen_bonds_accepted": 1}, {"atoms": "Ge2–O1", "group": "OH", "length_ang": 1.814, "bond_order": 0.7, "charge": -0.9, "hydrogen_bonds_accepted": 0, "angle_from_the_leaving_atom": 107}, {"atoms": "Ge2–O3", "group": "O", "length_ang": 1.729, "bond_order": 0.99, "charge": -1.03, "hydrogen_bonds_accepted": 2, "angle_from_the_leaving_atom": 114}, {"atoms": "Ge2–O4", "group": "OH", "length_ang": 1.805, "bond_order": 0.71, "charge": -0.92, "hydrogen_bonds_accepted": 0, "angle_from_the_leaving_atom": 106}]}, {"point": "saddle 1", "what": "Between the two ends of its descents, Ge2–O7 forms and H21 moves from O7 to O9.", "unstable_mode_per_cm": "223i", "that_mode_mostly_changes": ["O9–H21", "O7–H21"], "free_energy_at_25_C_kJ_per_mol": {"ωB97M-V": 31.9, "PBE0-D3(BJ)": 31.7, "r²SCAN-D4": 21.8, "LC-ωPBE-D3(BJ)": 38.6, "ωB97M-V in C-PCM": 26.6}, "energy_without_thermal_terms_by_ωB97M-V_kJ_per_mol": -41.4, "centre": "Ge2", "centre's_charge": 1.66, "centre's_neighbours": [{"atoms": "Ge2–N5", "group": "NH(Ge), which leaves", "length_ang": 1.849, "bond_order": 0.78, "charge": -1.06, "hydrogen_bonds_accepted": 1}, {"atoms": "Ge2–O1", "group": "OH", "length_ang": 1.848, "bond_order": 0.65, "charge": -0.93, "hydrogen_bonds_accepted": 0, "angle_from_the_leaving_atom": 96}, {"atoms": "Ge2–O3", "group": "OH", "length_ang": 1.793, "bond_order": 0.77, "charge": -0.91, "hydrogen_bonds_accepted": 0, "angle_from_the_leaving_atom": 121}, {"atoms": "Ge2–O4", "group": "OH", "length_ang": 1.811, "bond_order": 0.71, "charge": -0.9, "hydrogen_bonds_accepted": 0, "angle_from_the_leaving_atom": 120}, {"atoms": "Ge2–O7", "group": "OH₂", "length_ang": 2.238, "bond_order": 0.28, "charge": -0.79, "hydrogen_bonds_accepted": 0, "angle_from_the_leaving_atom": 87}], "other_changing_bonds": [{"atoms": "O7–H21", "length_ang": 1.106, "bond_order": 0.54}, {"atoms": "O9–H21", "length_ang": 1.341, "bond_order": 0.32}]}, {"point": "intermediate 1", "what": "an adduct", "molecules": "Ge₂H₈NO₄⁻ + 3 H₂O", "free_energy_at_25_C_kJ_per_mol": {"ωB97M-V": -5.2, "PBE0-D3(BJ)": 2.9, "r²SCAN-D4": -8.8, "LC-ωPBE-D3(BJ)": 5.4, "ωB97M-V in C-PCM": -9.7}, "energy_without_thermal_terms_by_ωB97M-V_kJ_per_mol": -94.3, "centre": "Ge2", "centre's_charge": 1.65, "centre's_neighbours": [{"atoms": "Ge2–N5", "group": "NH(Ge), which leaves", "length_ang": 1.858, "bond_order": 0.76, "charge": -1.05, "hydrogen_bonds_accepted": 1}, {"atoms": "Ge2–O1", "group": "OH", "length_ang": 1.835, "bond_order": 0.68, "charge": -0.91, "hydrogen_bonds_accepted": 0, "angle_from_the_leaving_atom": 124}, {"atoms": "Ge2–O3", "group": "OH", "length_ang": 1.849, "bond_order": 0.64, "charge": -0.86, "hydrogen_bonds_accepted": 1, "angle_from_the_leaving_atom": 121}, {"atoms": "Ge2–O4", "group": "OH", "length_ang": 1.9, "bond_order": 0.58, "charge": -0.95, "hydrogen_bonds_accepted": 0, "angle_from_the_leaving_atom": 90}, {"atoms": "Ge2–O9", "group": "OH", "length_ang": 1.918, "bond_order": 0.54, "charge": -0.89, "hydrogen_bonds_accepted": 1, "angle_from_the_leaving_atom": 89}]}, {"point": "saddle 2", "what": "Between the two ends of its descents, H24 moves from O10 to N5.", "unstable_mode_per_cm": "376i", "that_mode_mostly_changes": ["O10–H24", "N5–H24"], "free_energy_at_25_C_kJ_per_mol": {"ωB97M-V": 23.1, "PBE0-D3(BJ)": 25.4, "r²SCAN-D4": 10.0, "LC-ωPBE-D3(BJ)": 29.7, "ωB97M-V in C-PCM": 25.2}, "energy_without_thermal_terms_by_ωB97M-V_kJ_per_mol": -59.9, "centre": "Ge2", "centre's_charge": 1.67, "centre's_neighbours": [{"atoms": "Ge2–N5", "group": "NH₂(Ge), which leaves", "length_ang": 1.927, "bond_order": 0.62, "charge": -0.92, "hydrogen_bonds_accepted": 0}, {"atoms": "Ge2–O1", "group": "OH", "length_ang": 1.897, "bond_order": 0.57, "charge": -0.89, "hydrogen_bonds_accepted": 1, "angle_from_the_leaving_atom": 87}, {"atoms": "Ge2–O3", "group": "OH", "length_ang": 1.823, "bond_order": 0.71, "charge": -0.89, "hydrogen_bonds_accepted": 0, "angle_from_the_leaving_atom": 122}, {"atoms": "Ge2–O4", "group": "OH", "length_ang": 1.82, "bond_order": 0.71, "charge": -0.89, "hydrogen_bonds_accepted": 0, "angle_from_the_leaving_atom": 120}, {"atoms": "Ge2–O7", "group": "OH", "length_ang": 1.901, "bond_order": 0.57, "charge": -0.9, "hydrogen_bonds_accepted": 1, "angle_from_the_leaving_atom": 87}], "other_changing_bonds": [{"atoms": "N5–H24", "length_ang": 1.175, "bond_order": 0.56}, {"atoms": "O10–H24", "length_ang": 1.378, "bond_order": 0.3}]}, {"point": "intermediate 2", "what": "an adduct", "molecules": "Ge₂H₉NO₄ + OH⁻ + 2 H₂O", "free_energy_at_25_C_kJ_per_mol": {"ωB97M-V": 7.1, "PBE0-D3(BJ)": 13.2, "r²SCAN-D4": -1.3, "LC-ωPBE-D3(BJ)": 14.9, "ωB97M-V in C-PCM": 10.8}, "energy_without_thermal_terms_by_ωB97M-V_kJ_per_mol": -79.0, "centre": "Ge2", "centre's_charge": 1.68, "centre's_neighbours": [{"atoms": "Ge2–N5", "group": "NH₂(Ge), which leaves", "length_ang": 2.081, "bond_order": 0.45, "charge": -0.86, "hydrogen_bonds_accepted": 0}, {"atoms": "Ge2–O1", "group": "OH", "length_ang": 1.819, "bond_order": 0.7, "charge": -0.9, "hydrogen_bonds_accepted": 0, "angle_from_the_leaving_atom": 84}, {"atoms": "Ge2–O3", "group": "OH", "length_ang": 1.797, "bond_order": 0.75, "charge": -0.94, "hydrogen_bonds_accepted": 0, "angle_from_the_leaving_atom": 90}, {"atoms": "Ge2–O4", "group": "OH", "length_ang": 1.872, "bond_order": 0.62, "charge": -0.93, "hydrogen_bonds_accepted": 0, "angle_from_the_leaving_atom": 174}, {"atoms": "Ge2–O7", "group": "OH", "length_ang": 1.829, "bond_order": 0.66, "charge": -0.86, "hydrogen_bonds_accepted": 1, "angle_from_the_leaving_atom": 86}]}, {"point": "saddle 3", "what": "Between the two ends of its descents, H21 moves from O9 to O7.", "unstable_mode_per_cm": "863i", "that_mode_mostly_changes": ["O7–H21", "O9–H21"], "free_energy_at_25_C_kJ_per_mol": {"ωB97M-V": 12.3, "PBE0-D3(BJ)": 15.3, "r²SCAN-D4": -0.9, "LC-ωPBE-D3(BJ)": 19.1, "ωB97M-V in C-PCM": 16.8}, "energy_without_thermal_terms_by_ωB97M-V_kJ_per_mol": -64.2, "centre": "Ge2", "centre's_charge": 1.66, "centre's_neighbours": [{"atoms": "Ge2–N5", "group": "NH₂(Ge), which leaves", "length_ang": 2.107, "bond_order": 0.42, "charge": -0.85, "hydrogen_bonds_accepted": 0}, {"atoms": "Ge2–O1", "group": "OH", "length_ang": 1.841, "bond_order": 0.64, "charge": -0.87, "hydrogen_bonds_accepted": 1, "angle_from_the_leaving_atom": 84}, {"atoms": "Ge2–O3", "group": "OH", "length_ang": 1.828, "bond_order": 0.67, "charge": -0.9, "hydrogen_bonds_accepted": 0, "angle_from_the_leaving_atom": 83}, {"atoms": "Ge2–O4", "group": "OH", "length_ang": 1.889, "bond_order": 0.6, "charge": -0.94, "hydrogen_bonds_accepted": 0, "angle_from_the_leaving_atom": 170}, {"atoms": "Ge2–O9", "group": "OH", "length_ang": 1.758, "bond_order": 0.88, "charge": -1.02, "hydrogen_bonds_accepted": 0, "angle_from_the_leaving_atom": 93}], "other_changing_bonds": [{"atoms": "O7–H21", "length_ang": 1.231, "bond_order": 0.42}, {"atoms": "O9–H21", "length_ang": 1.195, "bond_order": 0.45}]}, {"point": "intermediate 3", "what": "an adduct", "molecules": "Ge₂H₈NO₄⁻ + 3 H₂O", "free_energy_at_25_C_kJ_per_mol": {"ωB97M-V": 6.0, "PBE0-D3(BJ)": 10.8, "r²SCAN-D4": -3.3, "LC-ωPBE-D3(BJ)": 14.7, "ωB97M-V in C-PCM": 9.1}, "energy_without_thermal_terms_by_ωB97M-V_kJ_per_mol": -79.4, "centre": "Ge2", "centre's_charge": 1.64, "centre's_neighbours": [{"atoms": "Ge2–N5", "group": "NH₂(Ge), which leaves", "length_ang": 2.132, "bond_order": 0.4, "charge": -0.86, "hydrogen_bonds_accepted": 0}, {"atoms": "Ge2–O1", "group": "OH", "length_ang": 1.831, "bond_order": 0.68, "charge": -0.91, "hydrogen_bonds_accepted": 0, "angle_from_the_leaving_atom": 83}, {"atoms": "Ge2–O3", "group": "OH", "length_ang": 1.844, "bond_order": 0.64, "charge": -0.88, "hydrogen_bonds_accepted": 1, "angle_from_the_leaving_atom": 83}, {"atoms": "Ge2–O4", "group": "OH", "length_ang": 1.896, "bond_order": 0.6, "charge": -0.95, "hydrogen_bonds_accepted": 0, "angle_from_the_leaving_atom": 171}, {"atoms": "Ge2–O7", "group": "O", "length_ang": 1.749, "bond_order": 0.91, "charge": -1.02, "hydrogen_bonds_accepted": 2, "angle_from_the_leaving_atom": 91}]}, {"point": "saddle 4", "what": "Between the two ends of its descents, Ge2–N5 breaks.", "unstable_mode_per_cm": "101i", "that_mode_mostly_changes": ["Ge2–N5"], "free_energy_at_25_C_kJ_per_mol": {"ωB97M-V": 11.2, "PBE0-D3(BJ)": 16.0, "r²SCAN-D4": 4.5, "LC-ωPBE-D3(BJ)": 20.2, "ωB97M-V in C-PCM": 19.7}, "energy_without_thermal_terms_by_ωB97M-V_kJ_per_mol": -68.9, "centre": "Ge2", "centre's_charge": 1.66, "centre's_neighbours": [{"atoms": "Ge2–N5", "group": "NH₂(Ge), which leaves", "length_ang": 2.461, "bond_order": 0.23, "charge": -0.9, "hydrogen_bonds_accepted": 0}, {"atoms": "Ge2–O1", "group": "O", "length_ang": 1.732, "bond_order": 0.96, "charge": -1.03, "hydrogen_bonds_accepted": 2, "angle_from_the_leaving_atom": 85}, {"atoms": "Ge2–O3", "group": "OH", "length_ang": 1.849, "bond_order": 0.64, "charge": -0.93, "hydrogen_bonds_accepted": 0, "angle_from_the_leaving_atom": 171}, {"atoms": "Ge2–O4", "group": "OH", "length_ang": 1.811, "bond_order": 0.71, "charge": -0.89, "hydrogen_bonds_accepted": 0, "angle_from_the_leaving_atom": 83}, {"atoms": "Ge2–O7", "group": "OH", "length_ang": 1.827, "bond_order": 0.67, "charge": -0.86, "hydrogen_bonds_accepted": 1, "angle_from_the_leaving_atom": 83}]}, {"point": "the products' complex", "molecules": "GeH₃O₄⁻ + GeH₅N + 3 H₂O", "free_energy_at_25_C_kJ_per_mol": {"ωB97M-V": -14.5, "PBE0-D3(BJ)": -17.8, "r²SCAN-D4": -25.2, "LC-ωPBE-D3(BJ)": -10.1, "ωB97M-V in C-PCM": -7.9}, "energy_without_thermal_terms_by_ωB97M-V_kJ_per_mol": -90.6, "centre": "Ge2", "centre's_charge": 1.69, "centre's_neighbours": [{"atoms": "Ge2–N5", "group": "NH₂(Ge), which leaves", "length_ang": 3.837, "bond_order": 0, "charge": -0.93, "hydrogen_bonds_accepted": 1}, {"atoms": "Ge2–O1", "group": "OH", "length_ang": 1.784, "bond_order": 0.76, "charge": -0.93, "hydrogen_bonds_accepted": 0}, {"atoms": "Ge2–O3", "group": "OH", "length_ang": 1.799, "bond_order": 0.73, "charge": -0.93, "hydrogen_bonds_accepted": 0}, {"atoms": "Ge2–O4", "group": "OH", "length_ang": 1.807, "bond_order": 0.71, "charge": -0.9, "hydrogen_bonds_accepted": 0}, {"atoms": "Ge2–O10", "group": "O", "length_ang": 1.724, "bond_order": 0.99, "charge": -1.03, "hydrogen_bonds_accepted": 2}], "imaginary_modes_counted_as_real_per_cm": ["4i"]}], "barrier": {"at_25_C_kJ_per_mol": {"ωB97M-V": 31.9, "PBE0-D3(BJ)": 31.7, "r²SCAN-D4": 27.5, "LC-ωPBE-D3(BJ)": 38.6, "ωB97M-V in C-PCM": 34.9}, "range_over_the_methods_kJ_per_mol": 11.1, "that_range_as_percent_of_ωB97M-V's_barrier": 35, "by_ωB97M-V_it_runs": "from the separate reactants to saddle 1", "its_parts_by_ωB97M-V_kJ_per_mol": {"energy_in_a_vacuum": -111.3, "the_continuum": 69.9, "zero_point_energy": 11.9, "thermal_enthalpy": -6.4, "minus_T_times_entropy": 67.9}, "the_same_rise_by_the_structures'_B3LYP-D4_kJ_per_mol": 34.4}, "rates": [{"celsius": 25, "barrier_by_ωB97M-V_kJ_per_mol": 31.9, "log10_of_the_rate_per_second_with_1_mol_per_L_of_etchant": {"ωB97M-V": 7.2, "PBE0-D3(BJ)": 7.2, "r²SCAN-D4": 8.0, "LC-ωPBE-D3(BJ)": 6.0, "ωB97M-V in C-PCM": 6.7}, "log10_of_the_dilute_rate_constant_from_the_separate_reactants_by_ωB97M-V_L_per_mol_s": 7.2}, {"celsius": 80, "barrier_by_ωB97M-V_kJ_per_mol": 44.1, "log10_of_the_rate_per_second_with_1_mol_per_L_of_etchant": {"ωB97M-V": 6.4, "PBE0-D3(BJ)": 6.4, "r²SCAN-D4": 7.8, "LC-ωPBE-D3(BJ)": 5.4, "ωB97M-V in C-PCM": 7.1}}], "net_reaction": {"about": "That bond's reaction with the neutral reagent, between separate molecules in the continuum with no explicit water, each at 1 mol/L but for water, which is pure. Against eight measured equilibria, ωB97M-V's net reactions are 28 kJ/mol (109%) too favourable for the four in which HF replaces a borate's OH, and 6 (47%) off on average for the rest.", "smiles": "O + [OH][Ge]([OH])([OH])[NH][GeH3] >> [NH2][GeH3] + [OH][Ge]([OH])([OH])[OH]", "free_energy_at_25_C_kJ_per_mol": {"ωB97M-V": -14.5, "PBE0-D3(BJ)": -13.8, "r²SCAN-D4": -19.2, "LC-ωPBE-D3(BJ)": -10.8, "CCSD(T)": -12.8, "ωB97M-V in C-PCM": -17.0}, "energy_without_thermal_terms_by_ωB97M-V_kJ_per_mol": -2.9}, "other_saddles_or_held_points": {"about": "These are the structures' own B3LYP-D4 energies, with no thermal terms, above the reactants' complex. None is on the paths above.", "list": [{"between": ["the reactants' complex", "intermediate 3"], "is_a_saddle": true, "energy_kJ_per_mol": 63.7, "changing_bonds_ang": ["Ge–O 2.46", "O–H 1.04", "O–H 1.52", "O–H 1.52", "O–H 1.03"]}]}, "starts_in_the_search": 8589, "series": ["Ge(OH)₃ bound to a bridge or a halogen, in which what changes is the group that leaves", "Ge(OH)₃–NHGeH₃ with each etchant"], "structures_ang": {"the separate cluster": ["O -1.308 0.657 2.060", "Ge -0.188 0.834 0.674", "O -1.070 1.335 -0.799", "O 0.800 2.167 1.340", "N 0.746 -0.618 0.169", "Ge 0.477 -1.714 -1.323", "H -1.903 -0.102 1.950", "H -1.661 2.088 -0.641", "H 1.546 2.388 0.760", "H 1.290 -1.045 0.919", "H 1.570 -2.789 -1.235", "H 0.629 -0.851 -2.586", "H -0.927 -2.350 -1.288"], "the reactants' complex": ["O -0.601 -1.087 2.930", "Ge -0.171 -0.354 1.327", "O 1.537 -0.315 1.060", "O -0.929 1.281 1.426", "N -1.121 -1.274 0.039", "Ge -2.996 -1.296 -0.058", "O 0.083 2.522 -0.879", "O 2.437 2.104 0.540", "O 2.425 -0.824 -1.359", "O -0.067 0.079 -2.245", "H -0.012 -0.770 3.633", "H 2.123 1.171 0.770", "H -0.672 1.807 0.632", "H -0.737 -2.212 -0.101", "H -3.635 -1.737 1.275", "H -3.352 -2.287 -1.178", "H -3.446 0.131 -0.409", "H 0.021 1.706 -1.431", "H 3.232 1.978 0.001", "H 0.978 2.465 -0.466", "H 2.081 -0.687 -0.417", "H 2.503 -1.783 -1.466", "H -0.542 -0.397 -1.515", "H 0.861 -0.222 -2.108"], "saddle 1": ["O 0.915 2.445 1.849", "Ge 0.049 1.439 0.563", "O 1.424 1.439 -0.588", "O -1.263 2.648 0.257", "N -0.262 -0.020 1.656", "Ge -1.976 -0.594 2.172", "O -1.063 0.323 -1.027", "O 0.862 -2.433 0.605", "O 0.680 -0.037 -2.690", "O 1.948 -2.197 -1.976", "H 1.355 3.213 1.457", "H 1.235 0.955 -1.440", "H -1.850 2.294 -0.429", "H 0.301 0.114 2.501", "H -2.846 0.579 2.667", "H -1.750 -1.616 3.297", "H -2.632 -1.253 0.948", "H -1.397 -0.540 -0.739", "H 1.240 -2.294 -0.292", "H 0.504 -1.557 0.892", "H -0.355 0.121 -1.851", "H 0.505 0.302 -3.578", "H 1.492 -1.369 -2.336", "H 2.885 -1.962 -1.917"], "intermediate 1": ["O -1.304 2.288 1.509", "Ge -0.260 1.011 0.703", "O 0.778 0.003 1.855", "O 1.207 2.200 0.497", "N -0.267 0.684 -1.126", "Ge -1.838 0.363 -2.089", "O 1.255 -1.702 -1.350", "O 3.033 -1.000 0.731", "O -1.709 -0.232 0.894", "O -0.783 -2.755 0.347", "H -0.798 3.113 1.566", "H 2.247 -0.587 1.177", "H 1.621 2.382 1.353", "H 0.331 1.355 -1.611", "H -1.513 0.734 -3.550", "H -2.199 -1.129 -1.996", "H -3.015 1.222 -1.584", "H 0.727 -0.859 -1.326", "H 0.269 -0.770 2.145", "H 1.974 -1.533 -0.702", "H -2.136 -0.144 1.758", "H -1.170 -1.874 0.582", "H -0.043 -2.516 -0.252", "H 3.592 -0.253 0.471"], "saddle 2": ["O 1.616 -0.924 -0.869", "Ge -0.270 -1.078 -0.733", "O -0.534 -0.160 -2.286", "O -0.148 -2.892 -0.802", "N -0.124 -0.177 0.964", "Ge 1.343 -0.583 2.130", "O -2.150 -1.087 -0.453", "O -2.785 1.660 -0.141", "O 2.067 1.841 -0.999", "O -0.198 2.312 0.410", "H 1.962 -1.447 -1.607", "H 0.324 0.089 -2.663", "H -1.033 -3.280 -0.713", "H -0.998 -0.344 1.471", "H 1.660 -2.078 2.013", "H 0.823 -0.228 3.532", "H 2.511 0.313 1.719", "H -2.613 -1.379 -1.253", "H -1.867 1.987 0.065", "H -2.655 0.693 -0.269", "H 2.014 0.859 -1.007", "H 1.256 2.100 -0.479", "H -0.072 2.824 1.223", "H -0.129 0.978 0.747"], "intermediate 2": ["O 1.899 -1.681 1.720", "Ge 1.488 -0.075 0.970", "O 2.120 0.454 -0.627", "O 2.867 0.732 1.946", "N -0.033 -1.140 0.030", "Ge -1.712 -1.414 0.923", "O 0.154 0.945 1.695", "O -0.943 2.357 -0.537", "O 0.076 0.611 -2.291", "O -2.372 -0.336 -2.583", "H 2.670 -1.575 2.298", "H 1.382 0.507 -1.319", "H 3.075 1.604 1.579", "H 0.366 -2.056 -0.201", "H -2.371 -2.617 0.231", "H -2.520 -0.131 0.734", "H -1.383 -1.715 2.387", "H 0.535 1.570 2.332", "H -0.566 1.760 -1.248", "H -0.625 1.943 0.291", "H -1.437 0.036 -2.490", "H 0.368 0.914 -3.162", "H -0.200 -0.680 -0.879", "H -2.839 -0.013 -1.799"], "saddle 3": ["O 0.533 1.794 -1.407", "Ge 1.489 0.523 -0.481", "O 2.444 1.130 0.954", "O 3.011 0.726 -1.581", "N -0.132 0.620 0.861", "Ge 0.029 -0.279 2.551", "O -0.725 -2.401 -0.036", "O -2.786 -0.863 -0.378", "O 1.222 -1.182 -0.816", "O -2.122 1.259 -2.056", "H 1.053 2.070 -2.178", "H 3.373 1.226 0.693", "H 2.949 0.118 -2.332", "H -0.772 -3.195 -0.586", "H 1.064 -1.391 2.383", "H 0.483 0.796 3.545", "H -1.362 -0.828 2.894", "H -2.370 0.526 -1.449", "H -3.163 -0.708 0.500", "H -0.965 0.271 0.374", "H 0.255 -1.763 -0.421", "H -2.011 -1.509 -0.235", "H -0.316 1.611 1.041", "H -1.181 1.450 -1.840"], "intermediate 3": ["O -1.200 -2.159 -1.148", "Ge -0.182 -0.653 -0.939", "O -0.752 0.784 -1.944", "O 1.005 -1.213 -2.307", "N -1.769 -0.063 0.358", "Ge -1.779 -0.851 2.105", "O 0.975 -0.449 0.357", "O -0.559 3.106 -0.406", "O 3.411 -0.795 -0.447", "O 1.068 1.874 1.491", "H -0.738 -2.745 -1.767", "H -0.203 0.821 -2.743", "H 1.914 -1.140 -1.971", "H -1.717 0.955 0.462", "H -0.878 0.021 2.980", "H -3.237 -0.831 2.591", "H -1.259 -2.283 1.956", "H 1.035 0.952 1.049", "H 0.031 2.746 0.297", "H -0.643 2.351 -1.032", "H 2.462 -0.675 -0.087", "H 3.689 -1.670 -0.140", "H -2.661 -0.249 -0.112", "H 1.986 2.167 1.395"], "saddle 4": ["O 1.233 -0.096 0.733", "Ge 0.069 -1.375 0.655", "O 0.185 -2.174 2.318", "O 0.431 -2.956 -0.153", "N -0.297 -0.635 -1.664", "Ge -0.769 1.180 -1.956", "O -1.717 -1.030 0.822", "O 0.436 2.235 1.554", "O -1.921 1.155 2.592", "O 2.910 0.164 -1.261", "H -1.941 0.351 2.028", "H 0.289 -1.497 3.003", "H 0.382 -2.895 -1.117", "H -0.958 -1.244 -2.158", "H 0.428 2.033 -1.527", "H -2.004 1.446 -1.082", "H -1.100 1.395 -3.445", "H -2.096 -0.657 0.013", "H 0.744 1.328 1.211", "H 0.234 2.743 0.755", "H 2.265 0.044 -0.491", "H -1.116 1.624 2.272", "H 0.618 -0.800 -2.094", "H 3.696 -0.340 -1.007"], "the products' complex": ["O -0.383 2.034 1.373", "Ge 0.471 0.554 1.886", "O -0.735 -0.672 2.411", "O 1.160 1.159 3.443", "N -1.184 2.042 -1.240", "Ge -1.534 0.334 -1.948", "O 1.410 -2.398 -0.296", "O -1.140 -2.688 0.564", "O 2.272 1.351 -1.373", "O 1.640 -0.050 0.771", "H -0.666 2.006 0.404", "H -0.892 -1.371 1.729", "H 1.655 0.466 3.905", "H -2.015 2.636 -1.288", "H -2.140 0.419 -3.365", "H -0.194 -0.412 -1.983", "H -2.531 -0.337 -0.989", "H 2.017 -2.988 0.174", "H -0.222 -2.660 0.184", "H -1.712 -2.341 -0.137", "H -0.452 2.515 -1.776", "H 1.648 1.048 -2.048", "H 2.008 0.841 -0.547", "H 1.521 -1.488 0.146"]}, "run_times": ["search by a learned potential (OrbMol-v2) plus a model of solvation (24 atoms): 525 s on 32 vCPUs (AMD EPYC).", "convergence of saddles, with the descents to their ends, by B3LYP-D4 in C-PCM water, in PySCF, 7 runs (24 atoms): 391 to 1,617 s each on 8 vCPUs (AMD EPYC, Intel Xeon).", "relaxation of the lowest candidates by B3LYP-D4 in C-PCM water, in PySCF, 5 runs (24 atoms): 363 to 604 s each on 8 vCPUs (AMD EPYC, Intel Xeon).", "vibrations by B3LYP-D4 in C-PCM water, in PySCF, 10 runs (13 to 24 atoms): 156 to 1,144 s each on 16 vCPUs (AMD EPYC, Intel Xeon).", "def2-TZVPD single points in PySCF, in four functionals in SMD water, and in ωB97M-V also in C-PCM and a vacuum, 17 runs (3 to 24 atoms): 18 to 1,176 s each on 4 vCPUs (AMD EPYC, Intel Xeon).", "search by a learned potential (OrbMol-v2) plus a model of solvation, 2 runs (11 to 13 atoms): 124 to 298 s each on 16 vCPUs (AMD EPYC).", "relaxation of the lowest candidates by B3LYP-D4 in C-PCM water, in PySCF, 5 runs (3 to 13 atoms): 17 to 240 s each on 4 vCPUs (AMD EPYC, Intel Xeon).", "vibrations by B3LYP-D4 in C-PCM water, in PySCF, 4 runs (3 to 11 atoms): 7 to 126 s each on 4 vCPUs (AMD EPYC, Intel Xeon).", "search by a learned potential (OrbMol-v2) plus a model of solvation, 3 runs (3 to 9 atoms): 10 to 198 s each on 4 vCPUs (AMD EPYC, Intel Xeon)."]}